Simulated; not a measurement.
{"formula": "K4Ac3PuS8", "space_group": "R-3m", "property": "Bader charges", "method": {"name": "r²SCAN+rVV10, with Bader's analysis of the density", "program": "our DFT code", "known_error": "In our tests on over 100 crystals, our DFT code's and VASP's mean charges of an element differed by 0.01 e in the median, and by about 0.3 e at most, in perchlorates, where our DFT code's match a calculation with all the electrons."}, "notes": ["A Bader charge is not an oxidation state: in a salt it's usually smaller, and in an alloy it also counts how the atoms share the space.", "Our own script averages the atoms' charges, and gives any maximum of the density on a bond between two like atoms of a non-metal or metalloid to those atoms.", "The values leave out spin–orbit coupling.", "The remaining notes are on the crystal's structure and ground state.", "A partly filled 5f shell has several states in r²SCAN, and a calculation can end in one that is up to 0.1 eV per atom above the lowest, with another gap and another ranking of the magnetic orders.", "r²SCAN puts the filled 5f levels of plutonium too high and the empty ones too low, so the real gap may be much wider than r²SCAN's.", "With spin–orbit coupling a gap in r²SCAN+rVV10 is usually too narrow, so it needn't be nearer the real one than the gap without.", "r²SCAN+rVV10 can choose the wrong magnetic order, or give one to a crystal that really has none."], "caution": "The crystal's structure or ground state is in some doubt; see the notes after the results.", "structure": {"cell": {"a": 8.691, "c": 21.826}, "sites": [["K", "3a", 0, 0, 0], ["K", "9e", 0.5, 0, 0], ["Ac", "9d", 0.5, 0, 0.5], ["Pu", "3b", 0, 0, 0.5], ["S", "6c", 0, 0, 0.2404], ["S", "18h", 0.1603, 0.8397, 0.5711]], "relaxed_in": "r²SCAN+rVV10", "starting_structure": "a calculated one from the Alexandria database"}, "values": {"mean_charges_e": {"K": 0.81, "Ac": 2.05, "Pu": 1.86, "S": -1.41}, "mean_basin_volumes_Å3": {"K": 21.7, "Ac": 25.0, "Pu": 21.6, "S": 36.6}}, "ground_state": {"method": "r²SCAN+rVV10", "program": "our DFT code", "energy_above_hull_meV_per_atom": 11, "magnetic_order": "ferromagnetic", "kind_of_order_is_decided_in_this_method": false}, "notes_on_the_results": {"notes": ["The remaining notes are on the crystal's structure and ground state.", "The ground state's moments on plutonium are the spins alone, without the orbital moments that spin–orbit coupling brings. The real moments on plutonium, and their order, may be quite different, or they may vanish.", "The magnetic order is undecided, since the lowest states are too close to rank with confidence."]}, "run_times": {"this_property": ["Our DFT code, r²SCAN+rVV10 single point with Bader charges (16 atoms, 100 k-points, spin-polarised): 69 s on 16 vCPUs (Intel Xeon)."]}}